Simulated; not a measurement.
{"formula": "LuNiSn", "space_group": "Pnma", "property": "orbital make-up of the electronic states", "method": {"name": "r²SCAN, with Löwdin's projections of the states", "program": "our DFT code", "known_error": "In our tests on 61 crystals, our DFT code and VASP agreed within 0.05 eV on a centre and 1 point on a share nine times in ten, but another choice of orbitals often changes a share by 10 to 60% of itself, and typically moves a centre by 0.1 eV, or by 0.3 for an early metal's d and 0.7 for a metal's p."}, "notes": ["Our DFT code projects the states on free atoms' orbitals, made orthogonal by Löwdin's method, and our own script averages over energy, so counts and shares are approximate.", "A shell's centre is the mean energy of the middle 80% of its filled states, over all its element's atoms, and its marks are the means around their 10% and 90% points. Its count includes its share of the bonds, so a formally empty shell has one too.", "Energies are from the Fermi level, and states are counted down to −12 eV, or −17 for Lu 5d, Sn 5s and Sn 5p. A shell may have gaps between its marks, so its centre is a mean and needn't be a level. Weight in a distant band can pull a mark far out, and the centre too.", "Densities of states are of both spins, and are converged to about 5%, except beside narrow peaks and in dips. Those at the Fermi level are averaged over about 0.1 eV, so beside a steep edge they take in its tail.", "The rest of the states lies in shells that aren't named, such as most elements' outer s, or in no orbital, as between the atoms. Most metals' empty p shells aren't projected on, so their neighbours' counts and shares take in part of that weight.", "The d shell of Lu is wide enough to take in part of the neighbours' states, so its weight in the filled states and at the Fermi level can be too high.", "r²SCAN puts Lu's filled 4f levels too high, so their centre is too shallow.", "These states are calculated without spin–orbit coupling, which would split Lu 4f and Sn 5p."], "caution": "The crystal's structure or ground state is in some doubt; see the notes after the results.", "structure": {"cell": {"a": 6.927, "b": 4.391, "c": 7.571}, "sites": [["Lu", "4c", 0.0124, 0.25, 0.2022], ["Ni", "4c", 0.2966, 0.25, 0.9149], ["Sn", "4c", 0.1906, 0.25, 0.5868]], "relaxed_in": "r²SCAN", "starting_structure": "a calculated one from the Materials Project"}, "values": {"filled_shells": {"Lu 5d": {"electrons_per_atom": 2.2, "centre_eV": -2.67, "lower_mark_eV": -7.3, "upper_mark_eV": -0.4}, "Lu 4f": {"electrons_per_atom": 14.0, "centre_eV": -5.06, "lower_mark_eV": -5.1, "upper_mark_eV": -5.0}, "Ni 3d": {"electrons_per_atom": 8.9, "centre_eV": -1.82, "lower_mark_eV": -2.9, "upper_mark_eV": -1.0}, "Sn 5s": {"electrons_per_atom": 1.3, "centre_eV": -8.08, "lower_mark_eV": -9.5, "upper_mark_eV": -4.5}, "Sn 5p": {"electrons_per_atom": 3.1, "centre_eV": -3.0, "lower_mark_eV": -5.3, "upper_mark_eV": -0.7}}, "states_at_the_fermi_level_per_eV_per_atom": 0.45, "mean_states_per_eV_per_atom_in_ranges_from_the_fermi_level": {"−1.5 to 0 eV": 0.83, "−0.3 to 0 eV": 0.5, "0 to 0.3 eV": 0.38, "0 to 1.5 eV": 0.48}, "shares_at_the_fermi_level_percent": {"Lu 5d": 37, "Ni 3d": 31, "Sn 5p": 24, "Sn 5s": 1, "the rest": 7}, "states_at_the_fermi_level_per_eV_per_atom_of_its_element": {"Lu 5d": 0.5, "Lu 4f": 0.002, "Ni 3d": 0.42, "Sn 5s": 0.019, "Sn 5p": 0.32}}, "ground_state": {"method": "r²SCAN", "program": "our DFT code", "energy_above_hull_meV_per_atom": 0, "magnetic_order": "none"}, "notes_on_the_results": {"notes": ["Within 1.5 eV of the Fermi level the density of states, per eV and atom and averaged over about 0.1 eV, is highest (2.19) at the lower end of that range. Within 1.5 eV of the Fermi level it is lowest (0.30) at +0.40 eV.", "The remaining notes are on the crystal's structure and ground state.", "Learned potentials relaxed some other structures of this formula and put them higher, and DFT didn't calculate them, so one may still be lower."]}, "run_times": {"this_property": ["Our DFT code, r²SCAN single point with density of states (12 atoms, 200 k-points, 1,350-point k-mesh for the density of states): 53 s on 16 vCPUs (AMD EPYC)."]}}